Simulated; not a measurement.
{"formula": "Cu2CdSnS4", "space_group": "Pmn2_1", "property": "point defect", "of": {"defect": "N on S's site", "site": ["S", "4b", 0.257, 0.1477, 0.3573]}, "method": {"name": "DD-RSH-CAM supercell at one k-point, with the atoms held where r²SCAN left them after a search in PBEsol, and corrected for its size", "program": "VASP 6.6.1, with our DFT code for the band gap and the permittivities, and pydefect 0.10.1 for the correction", "known_error": "Four deep acceptors' levels were 0.4 to 1.2 eV deeper than measured."}, "notes": ["Charges from +1 to −1 were calculated, in a supercell of 64 atoms whose images lie 12.2 Å apart. There, at one mean-value k-point, away from Γ, VASP relaxed twelve defect structures with PBEsol, and then, with r²SCAN, the best at each charge that the defect held. A relaxation stops, often at its first step in the second functional, once it is predicted to gain under 4 meV more in the first or 8 meV in the second, and that gain is counted. One that runs out of steps may have up to 50 meV left. The size correction (after Kumagai and Oba) uses a static permittivity of 10.8 to 11.8 by axis, from our DFT code's perturbation theory with r²SCAN. That functional gives this crystal a direct gap of only 0.33 eV, so the permittivity is a rough one, from a coarse k-mesh that avoids the points of high symmetry. Of three sites it is on the one that is lowest at a charge of −1, by 0.04 and 0.08 eV in PBEsol. Its other charges were started only there, and on another site its levels may differ.", "Only the nearest neighbours are listed, so longer bonds may be left out.", "The remaining notes are on the crystal's structure and ground state.", "r²SCAN puts Cu's and Ag's filled d levels too high, so such a compound's gap is typically 0.6 to 1.1 eV too narrow, and can close."], "caution": "Some of these results are doubtful; see the notes after them.", "values": {"host_band_gap_eV": 1.56, "stable_charges": [0, -1], "transition_levels": [{"charges": "0/-1", "above_valence_band_eV": 1.22, "below_conduction_band_eV": 0.35}]}, "structure": {"cell": {"a": 7.853, "b": 6.719, "c": 6.43}, "sites": [["Cu", "4b", 0.2504, 0.1677, 0], ["Cd", "2a", 0, 0.3335, 0.5015], ["Sn", "2a", 0, 0.6737, 0.9994], ["S", "2a", 0, 0.3235, 0.8981], ["S", "2a", 0, 0.6951, 0.3787], ["S", "4b", 0.257, 0.1477, 0.3573]], "relaxed_in": "r²SCAN", "starting_structure": "a guess, made by putting other elements into a known structure and scaling its cell"}, "ground_state": {"method": "r²SCAN", "program": "our DFT code", "energy_above_hull_meV_per_atom": 9, "magnetic_order": "none"}, "notes_on_the_results": {"notes": ["Those differ slightly, which adds to the error of any difference between the runs, and can by itself fail a check.", "VASP then ran DD-RSH-CAM on two of the defect's structures and on the perfect cell, with the atoms held. Those are the states that were stable in r²SCAN or might become so, and the hybrid hasn't tested any other charge. The valence-band top is the perfect cell's highest level, moved by r²SCAN's step from its k-point to the true top, and the gap of 1.6 eV is DD-RSH-CAM's by our DFT code. These values leave out spin–orbit coupling, which narrows the ground state's gap by 0.02 eV. DD-RSH-CAM's share of exact exchange falls from 100% at short range to 11% at long range, which is the inverse of the crystal's electronic permittivity, and is half way between at 0.4 Å. In our tests DD-RSH-CAM gives Cu₂O its measured gap, but makes those of CuCl, CuBr and CuI 0.5 to 0.8 eV too wide.", "As the Fermi level rises through the gap, the defect's charge goes from 0 to −1. (0/−1) lies 1.22 eV above the valence-band top and 0.35 eV below the conduction-band bottom. No positive state was found to be stable in the gap.", "Counting from the valence-band top, the study from r²SCAN's energies, in HSE06's gap of 1.1 eV, has (0/−1) at 0.09 eV. That puts (0/−1) 1.04 eV below HSE06's conduction-band bottom.", "At a charge of −1, it has 2 Cu at 1.97 Å, 1 Sn at 2.02 Å and 1 Cd at 2.20 Å, where S had 2 Cu at 2.31 Å, 1 Sn at 2.43 Å and 1 Cd at 2.55 Å. At a charge of 0, with one unpaired electron and 89% of the atoms' spin on one Cu, it has 2 Cu at 1.96 Å, 1 Sn at 2.04 Å and 1 Cd at 2.21 Å, where S had 2 Cu at 2.31 Å, 1 Sn at 2.43 Å and 1 Cd at 2.55 Å.", "At a charge of 0, DD-RSH-CAM leaves a force of 1.4 eV/Å, net of any in the perfect cell, on an atom, so that state might gain up to some tenths of an eV by relaxing.", "Another form of this crystal is 3 meV per atom lower, so this one may be unstable to a distortion that this supercell can't hold."]}, "run_times": {"this_property": ["Our DFT code, r²SCAN DFPT permittivity and Born charges with their ground state (16 atoms, 120 k-points, further k-points of its own for the field's response): 2.6 min on 16 vCPUs (AMD EPYC).", "Our DFT code, RPA@r²SCAN dielectric matrix at one q-point with its ground state (16 atoms, 2 k-points, 1,415 empty bands, 150 eV screening cutoff): 74 s on 16 vCPUs (Intel Xeon).", "Our DFT code, DD-RSH-CAM single point (16 atoms, 54 k-points): 6.6 min on 16 vCPUs (Intel Xeon).", "Our DFT code, DD-RSH-CAM's screened stand-in single point with band energies (16 atoms, 54 k-points, bands at 1 k-point): 8.1 min on 16 vCPUs (Intel Xeon).", "Our DFT code, r²SCAN single point (16 atoms, 36 k-points): 21 s on 4 vCPUs (Intel Xeon).", "Our DFT code, HSE06 single point with band energies (16 atoms, 54 k-points, bands at 1 k-point): 5.2 min on 16 vCPUs (Intel Xeon).", "Our DFT code, r²SCAN single point with band energies (16 atoms, 64 k-points, bands at 4 k-points): 25 s on 4 vCPUs (Intel Xeon).", "Our DFT code, r²SCAN DFPT permittivity and Born charges with their ground state (16 atoms, 36 k-points): 6.5 min on 16 vCPUs (Intel Xeon).", "Our DFT code, r²SCAN DFPT Γ-point phonons with their ground state (16 atoms, 36 k-points): 57 min on 16 vCPUs (Intel Xeon).", "pydefect, finite-size charge corrections, 12 runs: 2 to 3 s each on 4 vCPUs, summing to 25 s.", "Its runs, timed or not, include those on the perfect crystal, and the semilocal search for the defect's structures."]}}